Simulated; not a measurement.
{"formula": "Cu2BeSiTe4", "space_group": "I-42m", "property": "point defect", "of": {"defect": "F on Te's site"}, "method": {"name": "r²SCAN+rVV10 supercell at one k-point, searched from several starting structures in PBEsol, corrected for its size, and set against HSE06's band edges", "program": "VASP 6.6.1, with our DFT code for the band edges and the permittivity, and pydefect 0.10.1 for the correction", "known_error": "Twenty donors' levels were 0.15 eV from measured ones on average, but the seven deeper than 0.1 eV were 0.4 off and the worst 1.4; formation energies were 0.5 eV off for Schottky and Frenkel pairs, nearly all in halides, and a like calculation of neutral oxygen vacancies was 0.8 eV off."}, "notes": ["Charges from +1 to −3 were calculated, in a supercell of 48 atoms whose images lie 10.9 Å apart. There, at one mean-value k-point, away from Γ, VASP relaxed 19 defect structures with PBEsol, and then, with r²SCAN+rVV10, the best at each charge that the defect held. A relaxation stops, often at its first step in the second functional, once it is predicted to gain under 4 meV more in the first or 8 meV in the second, and that gain is counted. One that runs out of steps may have up to 50 meV left. The size correction (after Kumagai and Oba) uses a static permittivity of 11.9 to 12.0 by axis.", "F₂ is taken as no richer than at 1000 K and 1 bar, and all else is at 0 K.", "The remaining notes are on the crystal's structure and ground state.", "The ground state's two gaps alone don't show whether spin–orbit coupling has inverted the bands.", "r²SCAN+rVV10 puts Cu's and Ag's filled d levels too high, so such a compound's gap is typically 0.6 to 1.1 eV too narrow, and can close.", "With spin–orbit coupling a gap in r²SCAN+rVV10 is usually too narrow, unless the bands are inverted, so it needn't be nearer the real one than the gap without."], "caution": "Some of these results are doubtful; see the notes after them.", "structure": {"cell": {"a": 5.786, "c": 11.838}, "sites": [["Cu", "4d", 0, 0.5, 0.25], ["Be", "2a", 0, 0, 0], ["Si", "2b", 0, 0, 0.5], ["Te", "8i", 0.244, 0.244, 0.1245]], "relaxed_in": "r²SCAN+rVV10", "starting_structure": "a calculated one, made by putting other elements into a structure from the Materials Project or the Crystallography Open Database and relaxing it with the learned potential PET-OMat"}, "values": {"host_band_gap_eV": 0.82, "stable_charges": [1, -1], "transition_levels": [{"charges": "+1/-1", "above_valence_band_eV": 0.2, "below_conduction_band_eV": 0.62}], "formation_energy_with_fermi_level_at_valence_band_top_eV": {"+1": 2.53, "-1": 2.93, "-2": 3.81, "-3": 5.13}, "formation_energy_with_fermi_level_in_mid_gap_eV": 2.52, "growth_for_these_energies": {"favours_the_defect": "most", "chemical_potentials_from_elements_at_0_K_eV": {"F": -4.9, "Te": -0.15}, "in_equilibrium_with": ["the phases into which the crystal would decompose, in its place", "solid BeTe from the Materials Project", "solid Cu₄Si from our own calculations", "solid Si₂Te₃ from our own calculations", "solid Cu₃SiTe₄ from Alexandria", "solid BeF₂ from the Materials Project"]}}, "ground_state": {"method": "r²SCAN+rVV10", "program": "our DFT code", "energy_above_hull_meV_per_atom": 33, "magnetic_order": "none"}, "notes_on_the_results": {"notes": ["Aligned by the mean electrostatic potential, HSE06's valence-band top lies 0.42 eV below r²SCAN+rVV10's, and its conduction-band bottom 0.08 eV above r²SCAN+rVV10's, whose gap is 0.31 eV with the supercell's settings. These values leave out spin–orbit coupling, which narrows the ground state's gap by 0.16 eV. Unless it is said below, a deep level stays put while those edges move, so its depth changes by that edge's shift.", "The level (+1/−1) takes more than one electron at once (negative U), and there the charge 0 lies 0.17 eV higher by a hydrogen-like estimate.", "At a charge of +1, it has 1 Si at 1.62 Å, where Te had 1 Be at 2.48 Å, 2 Cu at 2.53 Å and 1 Si at 2.56 Å (of which 2 Cu are now 3.39 to 3.50 Å away and 1 Be is now 3.74 Å away), and lies 1.1 Å off the site. At a charge of −1, it has 1 Be at 1.44 Å, where Te had 1 Be at 2.48 Å, 2 Cu at 2.53 Å and 1 Si at 2.56 Å (of which 2 Cu are now 3.24 to 3.26 Å away and 1 Si is now 2.95 Å away), and lies 1.1 Å off the site.", "At a charge of −3 it or the atoms near it can rearrange, but the best such structure that was found misses being stable by 0.57 eV where it comes nearest: it has 1 Be at 1.47 Å and 2 Cu at 2.47 Å, where Te had 1 Be at 2.48 Å, 2 Cu at 2.53 Å and 1 Si at 2.56 Å (of which 1 Si is now 3.26 Å away), and lies 1.1 Å off the site, and 2 Cu atoms have moved 1.4 to 1.5 Å towards the defect's site.", "These energies put the crystal 33 meV per atom above its competing phases of other formulas, so it is taken as level with them, which narrows the chemical potentials' range or fixes them.", "The size correction reaches 1.8 eV, so the energy at a charge of −3 is less sure. The level (+1/−1) lies inside r²SCAN's own valence band, and would leave the gap if it moved with that edge to HSE06's. Only the nearest neighbours are listed, so longer bonds may be left out."]}, "run_times": {"this_property": ["Our DFT code, r²SCAN single point, 2 runs (8 atoms): 6 s (75 k-points) and 17 s (200 k-points) on 4 vCPUs.", "Our DFT code, r²SCAN single point with band energies, 3 runs (8 atoms): from 8 s (5×5×5 k-mesh, bands at 4 k-points) to 18 s (147 k-points, bands at 71 k-points) on 4 vCPUs, summing to 35 s.", "Our DFT code, HSE06 single point with band energies (8 atoms, 75 k-points, bands at 3 k-points): 89 s on 16 vCPUs (AMD EPYC).", "Our DFT code, HSE06 single point (8 atoms, 75 k-points): 22 s on 16 vCPUs (AMD EPYC).", "Our DFT code, r²SCAN DFPT Γ-point phonons, permittivity and Born charges with their ground state (8 atoms, 200 k-points, further k-points of its own for the field's response): 2.7 min on 4 vCPUs (AMD EPYC 9R45).", "pydefect, finite-size charge corrections, 20 runs: 1 to 3 s each on 4 vCPUs, summing to 43 s.", "Its runs, timed or not, include those on the perfect crystal, and any on an element, but not those behind its hull of competing phases."]}}